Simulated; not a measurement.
{"formula": "Cs2KTaPo4", "space_group": "I-42m", "property": "effective masses", "method": {"name": "r²SCAN+rVV10 without spin–orbit coupling or phonons, as the bare bands' conductivity masses, averaged over each edge's carriers at 300 K", "program": "The DFT code and BoltzTraP2 26.3.1", "known_error": "Without spin–orbit coupling, masses in compounds of Tl, Pb, Bi, Po or At can be far off, and in our tests on two lead chalcogenides were about four times the measured ones or more."}, "notes": ["A carrier's mass is the harmonic mean over directions.", "The distance to the next band is the least at one k-point, among the states within 0.1 eV of the edge.", "Spin–orbit coupling on its heavy atoms can change the masses markedly.", "Spin–orbit coupling splits a degenerate valence top, and can make the holes' density-of-states mass lighter.", "Coordinates of k are in the reciprocal axes of the conventional cell.", "The remaining notes are on the crystal's structure and ground state.", "One compound that might be among its lowest competing phases, Ta₂₁Po₁₃ (structure by analogy, space group P6mm, with 136 atoms in its primitive cell), went uncalculated, so the energy above the hull may be too low.", "Nearly all the compounds of Po from which the hull is built are copies of like elements' compounds, so a missing competing phase is likelier than usual.", "Without spin–orbit coupling, the gap in r²SCAN+rVV10 of a compound of Pb, Bi or Po can be far wider than the real one, as it is in PbTe and Bi₂Te₃.", "With spin–orbit coupling a gap in r²SCAN+rVV10 is usually too narrow, so it needn't be nearer the real one than the gap without."], "values": {"electron_mass_mₑ": 0.87, "electron_masses_by_direction_mₑ": {"in the ab plane": 0.77, "along c": 1.2}, "electron_density_of_states_mass_mₑ": 0.84, "effective_density_of_conduction_states_at_300_K_per_cm3": 1.9e+19, "conduction_bottom_at": "zone-boundary point k = (1, 0, 0)", "distance_to_the_next_conduction_band_eV": 0.06, "hole_mass_mₑ": 0.85, "hole_masses_by_direction_mₑ": {"in the ab plane": 0.76, "along c": 1.1}, "hole_density_of_states_mass_mₑ": 1.4, "effective_density_of_valence_states_at_300_K_per_cm3": 4.2e+19, "valence_top_at": "zone-boundary point k = (1, 0, 0)", "distance_to_the_next_valence_band_eV": 0.0}, "structure": {"cell": {"a": 9.271, "c": 8.53}, "sites": [["Cs", "4c", 0, 0.5, 0], ["K", "2a", 0, 0, 0], ["Ta", "2b", 0, 0, 0.5], ["Po", "8i", 0.1688, 0.1688, 0.3166]], "relaxed_in": "r²SCAN+rVV10", "starting_structure": "a guess, made by putting other elements into another crystal's structure, with its cell estimated from like compounds, by learned potentials and a fit to DFT's volumes"}, "ground_state": {"method": "r²SCAN+rVV10", "program": "dft", "energy_above_hull_meV_per_atom": 20, "magnetic_order": "none"}, "notes_on_the_results": {"notes": ["Two bands meet at the valence top, to within 5 meV."]}, "run_times": {"this_property": ["r²SCAN+rVV10 single point with band energies, 2 runs (8 atoms, 3×3×3 k-mesh): 35 s (bands at 27 k-points) and 56 s (bands at 45 k-points) on 4 vCPUs (Intel Xeon).", "r²SCAN+rVV10 single point with band energies, 4 runs (8 atoms, 3×3×3 k-mesh): from 39 s (bands at 104 k-points) to 1.8 min (bands at 320 k-points) on 16 vCPUs (Intel Xeon), summing to 4.7 min.", "BoltzTraP2, band interpolation and Boltzmann transport (8 atoms, 5 bands, 271 irreducible k-points): 11 s on 4 vCPUs (AMD EPYC).", "Together these used 81 vCPU-minutes."]}}